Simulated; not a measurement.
{"formula": "C2H2Cl2N2PbS2", "space_group": "P2_12_12_1", "property": "electric field gradients and quadrupole couplings", "method": {"name": "r²SCAN+rVV10", "program": "dft", "known_error": "In our tests on 74 crystals, 83 quadrupole couplings of various elements lay typically 10% from the measured ones, and within 25% four times in five, though small ones can be far off."}, "notes": ["The gradients are for atoms at rest. Vzz is the tensor's principal value of largest size. A coupling is the size of eQVzz/h, for the isotope's tabulated quadrupole moment Q (Stone, IAEA, INDC(NDS)-0833, 2021). A site's number counts its element's sites in the structure's order.", "Spin–orbit coupling is left out, which can move the gradients at and beside Pb. In our tests it moved some heavy elements' by next to nothing, and Bi's in Bi₂Se₃ by over half.", "We haven't compared a gradient at Pb with measurement, so the known error doesn't cover it.", "Our tests had no ²H, and no ¹⁴N in a molecule. Where water or a CH₃, NH₃ or NH₄ group turns, a measured coupling is an average, and can be far smaller.", "The remaining notes are on the crystal's structure and ground state.", "Without spin–orbit coupling, the gap in r²SCAN+rVV10 of a halide of Tl or Pb is typically about 10% too narrow.", "With spin–orbit coupling a gap in r²SCAN+rVV10 is usually too narrow, so it needn't be nearer the real one than the gap without."], "caution": "Some of these results are doubtful; see the notes after them.", "values": {"sites": {"Pb": {"Vzz_1e21_V_per_m2": 4.68, "asymmetry": 0.93}, "C1": {"Vzz_1e21_V_per_m2": -2.87, "asymmetry": 0.22}, "C2": {"Vzz_1e21_V_per_m2": -1.62, "asymmetry": 0.77}, "N1": {"Vzz_1e21_V_per_m2": -9.3, "asymmetry": 0.57, "isotope": "14N", "quadrupole_coupling_size_MHz": 4.6, "highest_NQR_line_MHz": 4.1}, "N2": {"Vzz_1e21_V_per_m2": -6.43, "asymmetry": 0.9, "isotope": "14N", "quadrupole_coupling_size_MHz": 3.18, "highest_NQR_line_MHz": 3.1}, "H1": {"Vzz_1e21_V_per_m2": 2.7, "asymmetry": 0.09, "isotope": "2H", "quadrupole_coupling_size_MHz": 0.187, "highest_NQR_line_MHz": 0.144}, "H2": {"Vzz_1e21_V_per_m2": 3.1, "asymmetry": 0.16, "isotope": "2H", "quadrupole_coupling_size_MHz": 0.214, "highest_NQR_line_MHz": 0.169}, "S1": {"Vzz_1e21_V_per_m2": 20.9, "asymmetry": 0.46, "isotope": "33S", "quadrupole_coupling_size_MHz": 35.0, "highest_NQR_line_MHz": 18.1}, "S2": {"Vzz_1e21_V_per_m2": 16.5, "asymmetry": 0.49, "isotope": "33S", "quadrupole_coupling_size_MHz": 27.7, "highest_NQR_line_MHz": 14.4}, "Cl1": {"Vzz_1e21_V_per_m2": -4.78, "asymmetry": 0.26, "Vzz_axis": "at 27° to the line to its nearest atom, an H", "isotope": "35Cl", "quadrupole_coupling_size_MHz": 9.45, "highest_NQR_line_MHz": 4.78}, "Cl2": {"Vzz_1e21_V_per_m2": -3.04, "asymmetry": 0.98, "isotope": "35Cl", "quadrupole_coupling_size_MHz": 6.0, "highest_NQR_line_MHz": 3.45}}}, "structure": {"cell": {"a": 4.069, "b": 8.346, "c": 21.941}, "sites": [["Pb", "4a", 0.0486, 0.0411, 0.4507], ["C", "4a", 0.0806, 0.1306, 0.2333], ["C", "4a", 0.186, 0.8206, 0.6328], ["N", "4a", 0.1931, -0.001, 0.2101], ["N", "4a", 0.1747, 0.9711, 0.6547], ["H", "4a", -0.0354, 0.137, 0.2776], ["H", "4a", 0.0922, 0.0683, 0.6308], ["S", "4a", 0.0618, 0.7601, 0.5634], ["S", "4a", 0.1329, 0.298, 0.1885], ["Cl", "4a", 0.0521, 0.3569, 0.6357], ["Cl", "4a", 0.0626, 0.3856, 0.4595]], "relaxed_in": "r²SCAN+rVV10", "starting_structure": "a measured one from the Crystallography Open Database"}, "ground_state": {"method": "r²SCAN+rVV10", "program": "dft", "energy_above_hull_meV_per_atom": 212, "magnetic_order": "none"}, "notes_on_the_results": {"notes": ["By Löwdin's projections, Cl1's p orbital along the axis of Vzz holds 1.92 electrons, and the two across it 1.82 each on average; Cl2's p orbital along the axis of Vzz holds 1.88 electrons, and the two across it 1.80 each on average. These counts move charge from anions to cations, so they compare only between sites with like neighbours, and to about 0.03 electron. In our tests an imbalance of under 0.2 electron followed the gradient poorly.", "Where the asymmetry is near 1, Vzz's sign and axis say little."]}, "run_times": {"this_property": ["r²SCAN+rVV10 single point with electric field gradients (44 atoms, 64 k-points): 32 s on 16 vCPUs (AMD EPYC).", "r²SCAN+rVV10 single point (44 atoms, 64 k-points): 49 s on 16 vCPUs (AMD EPYC).", "Together these used 22 vCPU-minutes."]}}